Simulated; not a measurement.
{"formula": "MgZrZn", "space_group": "P4mm", "property": "electric field gradients and quadrupole couplings", "method": {"name": "r²SCAN", "program": "dft", "known_error": "In our tests on 74 crystals, none a known magnet or with a U, 83 quadrupole couplings lay typically 10% from the measured ones, but small ones can be far off, and in four salts with nearly degenerate d orbitals Fe's Mössbauer splittings were mostly 1.6 to 3 times too large."}, "notes": ["The gradients are for atoms at rest. Vzz is the tensor's principal value of largest size. A coupling is the size of eQVzz/h, for the isotope's tabulated quadrupole moment Q (Stone, IAEA, INDC(NDS)-0833, 2021). A site's number counts its element's sites in the structure's order."], "caution": "Some of these results are doubtful; see the notes after them.", "values": {"sites": {"Mg1": {"Vzz_1e21_V_per_m2": 0.07, "asymmetry": 0.0, "isotope": "25Mg", "quadrupole_coupling_size_MHz": 0.322, "highest_NQR_line_MHz": 0.097}, "Mg2": {"Vzz_1e21_V_per_m2": -0.45, "asymmetry": 0.0, "isotope": "25Mg", "quadrupole_coupling_size_MHz": 2.15, "highest_NQR_line_MHz": 0.646}, "Zr1": {"Vzz_1e21_V_per_m2": 1.47, "asymmetry": 0.0, "isotope": "91Zr", "quadrupole_coupling_size_MHz": 6.26, "highest_NQR_line_MHz": 1.88}, "Zr2": {"Vzz_1e21_V_per_m2": 1.61, "asymmetry": 0.0, "isotope": "91Zr", "quadrupole_coupling_size_MHz": 6.87, "highest_NQR_line_MHz": 2.06}, "Zn1": {"Vzz_1e21_V_per_m2": -3.23, "asymmetry": 0.0, "Vzz_axis": "along c", "isotope": "67Zn", "quadrupole_coupling_size_MHz": 9.53, "highest_NQR_line_MHz": 2.86}, "Zn2": {"Vzz_1e21_V_per_m2": 0.16, "asymmetry": 0.0, "Vzz_axis": "along c", "isotope": "67Zn", "quadrupole_coupling_size_MHz": 0.486, "highest_NQR_line_MHz": 0.146}}}, "structure": {"cell": {"a": 3.126, "c": 11.951}, "sites": [["Mg", "1a", 0, 0, 0], ["Mg", "1b", 0.5, 0.5, 0.1909], ["Zr", "1a", 0, 0, 0.3876], ["Zr", "1a", 0, 0, 0.7], ["Zn", "1b", 0.5, 0.5, 0.5402], ["Zn", "1b", 0.5, 0.5, 0.8555]], "relaxed_in": "r²SCAN", "starting_structure": "a calculated one from the Alexandria database"}, "ground_state": {"method": "r²SCAN", "program": "dft", "energy_above_hull_meV_per_atom": 43, "magnetic_order": "antiferromagnetic", "kind_of_order_is_decided_in_this_method": false}, "notes_on_the_results": {"notes": ["The run for the nuclei lost most of the crystal's weak moments, so its values aren't those of the magnetic state.", "At Zn2, a coarser mesh of k-points changes the gradient by 14%.", "At Mg1, Mg2, Zr1 and Zr2, a coarser mesh of k-points may change the gradient by up to a quarter, or by 0.04 × 10²¹ V/m² where it is small.", "The remaining notes are on the crystal's structure and ground state.", "The magnetic order is undecided, since the lowest states are too close to rank with confidence. Only some starts reach its moments, and DFT often gives such a metal moments that the real one lacks, so this one's may not be real."]}, "run_times": {"this_property": ["r²SCAN single point with electric field gradients, 2 runs (12 atoms, spin-polarised): 66 s (484 k-points) and 92 s (800 k-points) on 16 vCPUs."]}}